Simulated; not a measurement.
{"formula": "Al4SiO8", "space_group": "C2/m", "property": "point defect", "of": {"defect": "Co on Al's site", "site": ["Al", "4i", 0.2415, 0, 0.6399]}, "method": {"name": "r²SCAN supercell at one k-point, searched from several starting structures in PBEsol, relaxed in VASP, given its energies by single points in our DFT code, corrected for its size, and set against HSE06's band edges", "program": "VASP 6.6.1 for the supercells' structures, with our DFT code for their energies, our DFT code for the band edges and the permittivity, and pydefect 0.10.1 for the correction", "known_error": "Twenty-nine levels of Ti to Cu, nearly all in tetrahedral semiconductors, were 0.2 eV from measured ones on average, but both in gaps of over 3.5 eV were 0.8 too high; formation energies were 0.5 eV off for Schottky and Frenkel pairs, nearly all in halides, and a like calculation of neutral oxygen vacancies was 0.8 eV off. All those tests but the oxygen vacancies' had VASP's energies for the supercells, and not our DFT code's. The cells weren't relaxed again in our DFT code, which would usually change the energies only slightly. A capture's relaxation and emission peak are more sensitive to that."}, "notes": ["The remaining notes are on the crystal's structure and ground state.", "The gap in r²SCAN is typically 20 to 30% too narrow, by our tests."], "caution": "Some of these results are doubtful; see the notes after them.", "values": {"host_band_gap_eV": 6.63, "stable_charges": [1, 0, -1, -2], "transition_levels": [{"charges": "+1/0", "above_valence_band_eV": 1.14, "below_conduction_band_eV": 5.49}, {"charges": "0/-1", "above_valence_band_eV": 3.53, "below_conduction_band_eV": 3.1}, {"charges": "-1/-2", "above_valence_band_eV": 6.5, "below_conduction_band_eV": 0.13}], "formation_energy_with_fermi_level_at_valence_band_top_eV": {"+1": -0.73, "0": 0.41, "-1": 3.94, "-2": 10.43}, "formation_energy_with_fermi_level_in_mid_gap_eV": 0.41, "growth_for_these_energies": {"favours_the_defect": "most", "chemical_potentials_from_elements_at_0_K_eV": {"Co": -1.72, "Al": -6.62}, "in_equilibrium_with": ["the phases into which the crystal would decompose, in its place", "O₂ gas at 1000 K and 1 bar", "solid Al₂O₃ from the Materials Project", "solid Co₃O₄ from the Materials Project"]}, "unpaired_electrons": {"+1": 1, "0": 0, "-1": 3, "-2": 2}, "capture_of_a_carrier": {"charge_before": 1, "captures": "electron", "zero_phonon_line_eV": 5.49, "relaxation_energy_eV": 0.76, "mean_phonon_energy_meV": 95, "huang_rhys_factor": null, "classical_barrier_to_nonradiative_capture_eV": null, "emission_peak_if_radiative_eV": 4.73, "emission_width_at_300_K_eV": 0.65}}, "structure": {"cell": {"a": 11.779, "b": 2.854, "c": 9.036, "beta": 125.56}, "sites": [["Al", "4i", 0.2415, 0, 0.6399], ["Al", "4i", 0.4611, 0, 0.2804], ["Si", "2a", 0, 0, 0], ["O", "4i", 0.1116, 0, 0.6974], ["O", "4i", 0.1577, 0, 0.2116], ["O", "4i", 0.3558, 0, 0.5391], ["O", "4i", 0.4427, 0, 0.0728]], "relaxed_in": "r²SCAN", "starting_structure": "a calculated one from the Open Quantum Materials Database"}, "ground_state": {"method": "r²SCAN", "program": "our DFT code", "energy_above_hull_meV_per_atom": 61, "magnetic_order": "none"}, "notes_on_the_results": {"notes": ["Charges from +2 to −2 were calculated, in a supercell of 104 atoms whose images lie 10.7 Å apart. There, at one mean-value k-point, away from Γ, VASP relaxed 26 defect structures with PBEsol, and then, with r²SCAN, the best at each charge that the defect held. A relaxation stops, often at its first step in the second functional, once it is predicted to gain under 4 meV more in the first or 8 meV in the second, and that gain is counted. One that runs out of steps may have up to 50 meV left. The size correction (after Kumagai and Oba) uses a static permittivity of 7.1 to 10.0 by axis. Of two sites it is on the one that is lowest at a charge of 0, by 2.18 eV in PBEsol. Its other charges were started only there, and on another site its levels may differ.", "Aligned by the mean electrostatic potential, HSE06's valence-band top lies 0.94 eV below r²SCAN's, and its conduction-band bottom 0.15 eV above r²SCAN's, whose gap is 5.54 eV with the supercell's settings. Unless it is said below, a deep level stays put while those edges move, so its depth changes by that edge's shift.", "The formation energies and levels are from single points in our DFT code with r²SCAN, at the same k-point, on the structures that VASP relaxed: the perfect cell's and the defect's at charges of +1, 0, −1 and −2. The elements' energies are our DFT code's too, as the chemical potentials are. The structures, the spins, the orbitals that decide which states count and the relaxation that follows a capture are VASP's. So are r²SCAN's own gap and band edges above. Any other structure's energy is VASP's, plus the two codes' difference at the nearest of those charges.", "At a charge of 0, it has 6 O at 1.88 to 1.96 Å, where Al had 6 O at 1.84 to 2.02 Å. At a charge of −1, with three unpaired electrons and 91% of the atoms' spin on one Co, it has 6 O at 1.97 to 2.16 Å, where Al had 6 O at 1.84 to 2.02 Å. At a charge of +1, with one unpaired electron and 70% of the atoms' spin on one Co, it has 6 O at 1.84 to 1.94 Å, where Al had 6 O at 1.84 to 2.02 Å. At a charge of −2, with two unpaired electrons and 94% of the atoms' spin on one Co, it has 6 O at 2.06 to 2.21 Å, where Al had 6 O at 1.84 to 2.02 Å.", "These energies put the crystal 61 meV per atom above its competing phases of other formulas, so it is taken as level with them, which narrows the chemical potentials' range or fixes them.", "At a charge of +1 the defect can capture an electron from the conduction-band bottom, which frees 5.49 eV. The atoms then move, by 0.8 amu^½ Å in mass-weighted distance, and give 0.76 eV to phonons, so the emission peaks at 4.73 eV. Of that relaxation, 0.42 eV is the correction for the cell's size, mostly for the ions' polarisation beyond it. The motion and its forces are only those within the cell. By the forces that set off that motion, the phonons' mean energy is 95 meV. That makes the band 0.63 eV wide at half its height in the cold, and 0.65 eV at 300 K. The classical barrier to capture and the Huang–Rhys factor are too sensitive to the small forces that were left on the initial structure to be given. Any error in HSE06's gap passes into these energies. Stiff modes rule the phonons' mean energy, so a Huang–Rhys factor made from it would be a lower bound. This isn't the light of a transition within Co's own d or f shells, which wasn't calculated. In our tests in GaN, this method's emission peaks were 0.15 to 0.9 eV too low.", "At a charge of −2 at least one starting structure didn't settle, or rearranged the whole cell, and is left out. Where Co has a partly filled d or f shell, its levels are less sure, since r²SCAN misplaces such a shell. That near the conduction-band bottom, and at so high a charge, (−1/−2) may not lie in the gap at all, given the error of the correction for the cell's size.", "O₂ is taken as no richer than at 1000 K and 1 bar, and all else is at 0 K. With the Fermi level less than 0.73 eV above the valence-band top, or less than 2.69 eV below the conduction-band bottom, its energy is below zero, so it would form until it had pushed the Fermi level back. No growth is in equilibrium with so unstable a crystal. Its own atoms' chemical potentials are on average 0.06 eV higher than those that are used, and one element's may be many times that, which would shift the formation energies, but not the levels.", "The level (−1/−2) lies inside r²SCAN's own conduction band, and would leave the gap if it moved with that edge to HSE06's. An electron that might trap itself beside it wasn't sought. Only the nearest neighbours are listed, so longer bonds may be left out. HSE06 often makes so wide a gap too narrow, by a few tenths of an eV or, in the widest, by over 2 eV, so levels may lie further from one edge or both than is given, and one just inside the true gap may be missed. The edges' error also passes into the formation energies of charged states, and of those with a shallow or localised carrier."]}, "run_times": {"this_property": ["Our DFT code, r²SCAN single point, 6 runs: from 5 s (13 atoms, 80 k-points) to 67 s (104 atoms, 1 k-point, spin-polarised, charged cell) on 4 vCPUs (Intel Xeon), summing to 4.2 min.", "Our DFT code, HSE06 single point with band energies (13 atoms, 48 k-points, bands at 1 k-point): 3.9 min on 16 vCPUs (AMD EPYC).", "Our DFT code, r²SCAN single point with band energies (13 atoms, 144 k-points, bands at 4 k-points): 7 s on 4 vCPUs (AMD EPYC).", "Our DFT code, r²SCAN DFPT Γ-point phonons, permittivity and Born charges with their ground state (13 atoms, 80 k-points, further k-points of its own for the field's response): 16 s on 16 vCPUs (AMD EPYC).", "pydefect, finite-size charge corrections, 26 runs: 2 to 4 s each on 4 vCPUs, summing to 57 s.", "Its runs, timed or not, include those on the perfect crystal, and any on an element, but not those behind its hull of competing phases."]}}